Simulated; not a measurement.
{"formula": "InGa2As3", "space_group": "Cc", "property": "point defect", "of": {"defect": "Si on Ga's site", "site": ["Ga", "4a", 0.0003, 0.417, -0.0001]}, "method": {"name": "DD-RSH-CAM supercell at one k-point, with the atoms held where r²SCAN+rVV10 left them after a search in PBEsol, and corrected for its size", "program": "VASP 6.6.1, with our DFT code for the band gap and the permittivities, and pydefect 0.10.1 for the correction", "known_error": "Seventeen donors' levels were 0.19 eV from measured ones on average, but the six deeper than 0.1 eV were 0.4 off and the worst 1.7."}, "notes": ["Charges from +1 to −1 were calculated, in a supercell of 48 atoms whose images lie 10.8 Å apart. There, at one mean-value k-point, away from Γ, VASP relaxed 14 defect structures with PBEsol, and then, with r²SCAN+rVV10, the best at each charge that the defect held. A relaxation stops, often at its first step in the second functional, once it is predicted to gain under 4 meV more in the first or 8 meV in the second, and that gain is counted. One that runs out of steps may have up to 50 meV left. The size correction (after Kumagai and Oba) uses a static permittivity of 14.3 to 14.4 by axis. Of two sites it is on the one that is lowest at a charge of +1, by 0.03 eV in PBEsol. Its other charges were started only there, and on another site its levels may differ.", "Only the nearest neighbours are listed, so longer bonds may be left out.", "A shallow level's depth isn't the hybrid's own, since the model takes its mass and permittivity from the study in r²SCAN."], "caution": "Some of these results are doubtful; see the notes after them.", "values": {"host_band_gap_eV": 1.15, "stable_charges": [1, 0], "transition_levels": [{"charges": "+1/0", "above_valence_band_eV": 1.15, "below_conduction_band_eV": 0.0, "kind": "shallow donor"}]}, "structure": {"cell": {"a": 7.085, "b": 12.295, "c": 7.073, "beta": 109.27}, "sites": [["In", "4a", 0, 0.086, 0], ["Ga", "4a", 0.0003, 0.417, -0.0001], ["Ga", "4a", 0.4992, 0.246, -0.0006], ["As", "4a", 0.364, 0.4071, 0.1102], ["As", "4a", 0.3675, 0.2399, 0.6302], ["As", "4a", 0.3918, 0.0817, 0.1321]], "relaxed_in": "r²SCAN+rVV10", "starting_structure": "a calculated one from the Alexandria database"}, "ground_state": {"method": "r²SCAN+rVV10", "program": "our DFT code", "energy_above_hull_meV_per_atom": 11, "magnetic_order": "none"}, "notes_on_the_results": {"notes": ["VASP then ran DD-RSH-CAM on two of the defect's structures and on the perfect cell, with the atoms held. Those are the states that were stable in r²SCAN or might become so, and the hybrid hasn't tested any other charge. The valence-band top is the perfect cell's highest level, moved by r²SCAN's step from its k-point to the true top, and the gap of 1.2 eV is DD-RSH-CAM's by our DFT code. DD-RSH-CAM's share of exact exchange falls from 100% at short range to 8% at long range, which is the inverse of the crystal's electronic permittivity, and is half way between at 0.4 Å.", "As the Fermi level rises through the gap, the defect's charge goes from +1 to 0. (+1/0) is shallow: no deeper state of its electron was found, and a hydrogen-like model with a calculated band mass of 0.063 free-electron masses binds it by under 0.01 eV. No negative state was found to be stable in the gap.", "Counting from the valence-band top, the study from r²SCAN+rVV10's energies, in HSE06's gap of 1.0 eV, has (+1/0) shallow, under 0.01 eV from the conduction-band bottom by a hydrogen-like model.", "At a charge of +1, it has 4 As at 2.37 to 2.40 Å, where Ga had 4 As at 2.45 Å.", "In DD-RSH-CAM some of the charge is in a band at a charge of 0, so that state is left out.", "These further numbers aren't settled. A state at a charge of 0 isn't counted, since some of the charge is in a band. If it is counted, then by DD-RSH-CAM's own states, at +1 and 0, (+1/0) lies 0.76 eV inside the conduction band. The energy of so spread an electron depends on the cell. At its one k-point, the perfect crystal's lowest empty level lies 1.16 eV above the conduction-band bottom, and the electron gains up to 0.15 eV by exchange with itself.", "The remaining notes are on the crystal's structure and ground state.", "At its size, the gap in r²SCAN+rVV10 is typically 20 to 40% too narrow, by our tests, and can be under half the real one."]}, "run_times": {"this_property": ["Our DFT code, r²SCAN DFPT permittivity and Born charges with their ground state (12 atoms, 135 k-points, further k-points of its own for the field's response): 2.9 min on 16 vCPUs (AMD EPYC).", "Our DFT code, RPA@r²SCAN dielectric matrix at one q-point with its ground state (12 atoms, 3 k-points, 1,213 empty bands, 150 eV screening cutoff): 49 s on 16 vCPUs (AMD EPYC).", "Our DFT code, DD-RSH-CAM single point (12 atoms, 4×4×4 k-mesh): 4.7 min on 16 vCPUs (AMD EPYC).", "Our DFT code, DD-RSH-CAM's screened stand-in single point with band energies (12 atoms, 4×4×4 k-mesh, bands at 2 k-points): 5.9 min on 16 vCPUs (AMD EPYC).", "Our DFT code, r²SCAN single point, 2 runs (12 atoms): 11 s (36 k-points) and 29 s (135 k-points) on 4 vCPUs (AMD EPYC).", "Our DFT code, r²SCAN single point with band energies (12 atoms, 100 k-points, bands at 150 k-points): 32 s on 16 vCPUs (AMD EPYC).", "Our DFT code, r²SCAN single point with band energies, 2 runs (12 atoms): 19 s (4×4×4 k-mesh, bands at 4 k-points) and 25 s (100 k-points, bands at 5 k-points) on 4 vCPUs (AMD EPYC).", "Our DFT code, HSE06 single point with band energies (12 atoms, 4×4×4 k-mesh, bands at 2 k-points): 3.1 min on 16 vCPUs (AMD EPYC).", "Our DFT code, r²SCAN DFPT Γ-point phonons, permittivity and Born charges with their ground state (12 atoms, 135 k-points, further k-points of its own for the field's response): 3.8 min on 16 vCPUs (AMD EPYC).", "pydefect, finite-size charge corrections, 14 runs: 2 to 3 s each on 4 vCPUs, summing to 32 s.", "Its runs, timed or not, include those on the perfect crystal, and the semilocal search for the defect's structures."]}}